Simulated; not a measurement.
{"material": "amorphous SiO₂/largely crystalline HfO₂ with an oxide layer of 75% Ga and 25% Nb", "family": "dipole layers between amorphous silica and largely crystalline hafnia", "design": {"dopant": "Nb", "codopant": "Ga", "share": 75}, "added_cations_1e14_per_cm2": {"Ga": 5.44, "Nb": 1.81}, "method": "Learned potentials made this structure. NEP89 quenched the two films, and PET-MAD relaxed them, and then, with every mass set to 25 u, melted the middle of the stack at 5000 K, held it at 3200 K for 4.5 ps, cooled it to 1400 K in 9 ps and then to 100 K, and relaxed it. r²SCAN at 500 eV (PAW, Γ point, dipole correction) then relaxed it for up to 12 steps, towards 0.12 eV/Å. Atoms tagged 0 stayed where the potentials put them, and those tagged 2 moved as one body. The undoped stacks' and crystalline oxides' values were calculated beforehand in the DFT code, with the same PAW files. A threshold shift is the vacuum step of a blank, which is the same stack with a layer of HfO₂, less this stack's.", "check_against_measurements": "This method missed its check: for six elements, differences between mean shifts were 0.32 V off, where 0.25 was allowed and predicting no change gives 0.44. That supports a large change's direction, and not its size. The other quantities are unchecked. No measured shift was compared for Ga. No measured shift was compared for Nb.", "limits": "There is no silicon channel, gate metal or fixed charge, and the layer was put at the interface by hand. The potentials have no explicit long-range electrostatics. PET-MAD's energies favour large dipoles more than r²SCAN's do, so it probably exaggerates differences between layers. The slab's free faces can set its gap. The melt's height is fixed by an assumed volume for each oxide, which the added thickness mostly repeats.", "note": "This is one small glass. Its step scatters from glass to glass by 0.6 to 1.2 V, depending on the layer, so only the mean of many is a prediction. A state's shares are as the DFT code divides it among the atoms, and another division would give other shares.", "zero_of_the_shifts": "The blank only adds HfO₂ to HfO₂, which should shift nothing, yet its vacuum step lies 0.26 ± 0.05 V from that of the stack with no layer, for an unknown cause. So the zero of these shifts is unsure by about that much, and those from the blank were mostly more negative than the measured ones.", "threshold_shift_of_all_cells_V": {"mean": 0.107, "standard_error": 0.062, "cells": 126, "mean_from_the_stack_with_no_layer": 0.369}, "r2SCAN": {"vacuum_step_hafnia_less_silica_eV": -1.256, "slab_gap_eV": 3.654, "highest_filled_state_shares": {"O": 0.94, "Si": 0.0, "Hf": 0.01, "Ga": 0.04, "Nb": 0.0}, "lowest_empty_state_shares": {"O": 0.32, "Si": 0.0, "Hf": 0.07, "Ga": 0.0, "Nb": 0.6}, "threshold_shift_V": -0.288, "largest_force_left_eV_per_angstrom": 0.109, "dopants": {"Ga": {"effective_coordination_number": 4.27, "oxygen_bond_angstrom": 1.879, "share_of_its_oxygens_on_Si": 0.4, "share_of_its_oxygens_on_Hf": 0.45}, "Nb": {"effective_coordination_number": 4.6, "oxygen_bond_angstrom": 1.948, "share_of_its_oxygens_on_Si": 0.18, "share_of_its_oxygens_on_Hf": 0.82}}, "Si_O_Si_bridges": 41, "oxygens_on_one_Si": 14, "O_O_bonds": 0}, "structure_from_the_learned_potentials": {"cell_angstrom": [10.5, 10.5, 29.0], "elements": "O Si Si Si O O O Si O O O O O O O Si O O Si Si O O Si O O Si O O Si O Si O Si O Si O O O Si O O O O O Si Si O O O Si O O O O Si O O Si O O O O O Si O Si O Si Si Si O O O O O Hf O Hf O O Hf Hf Hf Hf Hf O O O Hf O O O O Hf O Hf O O O O O O O O O O O O O Hf O Hf Hf O Hf Hf O O O O Hf Hf O O O Hf O O Hf O Hf Hf Hf O O O Hf O O O O Hf O O Ga Ga Ga Ga Nb Nb O O Ga O O O O O O Ga O O O O O O", "tags": "1110101001101010110001001000111010000111111011110110101010000101001110101111211111112121212222212212122212221221222111112111222111222211221221211111111111111111111111", "positions_angstrom": [[1.091, 7.639, 13.32], [6.451, 9.61, 10.423], [1.728, 6.954, 12.011], [6.634, 8.382, 7.5], [5.568, 3.31, 14.044], [3.826, 2.789, 8.815], [6.605, 0.688, 10.255], [9.465, 2.589, 8.268], [0.504, 2.255, 7.804], [7.507, 8.861, 11.453], [0.997, 7.422, 10.638], [0.215, 10.23, 7.761], [4.975, 9.171, 10.951], [9.564, 5.928, 6.08], [5.234, 7.995, 13.368], [0.152, 10.073, 6.126], [7.913, 3.918, 15.485], [7.176, 3.753, 11.091], [8.408, 1.641, 5.831], [4.251, 2.934, 7.275], [5.741, 6.997, 7.502], [3.185, 9.631, 12.826], [5.97, 5.375, 7.423], [7.142, 5.053, 6.359], [6.501, 6.388, 11.022], [5.689, 0.572, 6.093], [8.088, 7.968, 6.956], [10.138, 7.206, 8.391], [10.337, 1.629, 10.942], [1.503, 5.342, 12.246], [6.249, 4.896, 10.456], [8.391, 1.663, 7.466], [3.934, 3.204, 10.424], [6.766, 9.087, 8.942], [2.854, 0.858, 6.138], [1.548, 0.157, 5.466], [4.211, 0.313, 5.423], [0.99, 0.93, 10.02], [10.325, 6.593, 9.887], [7.784, 6.946, 13.256], [2.379, 3.396, 10.715], [1.042, 8.347, 15.819], [4.656, 2.264, 11.606], [4.683, 4.481, 6.976], [1.088, 7.051, 14.838], [4.227, 8.506, 12.231], [3.582, 10.112, 15.462], [9.245, 2.302, 9.83], [3.076, 2.492, 6.214], [3.509, 5.364, 15.845], [0.302, 5.004, 9.972], [6.43, 4.784, 8.858], [9.007, 6.762, 10.798], [9.149, 4.119, 7.871], [7.731, 7.239, 11.677], [2.651, 0.53, 7.749], [3.286, 7.272, 11.791], [9.586, 7.378, 6.857], [9.504, 0.503, 5.432], [8.792, 3.213, 5.432], [6.974, 1.133, 5.242], [4.66, 4.623, 10.64], [6.045, 9.573, 6.587], [5.534, 2.11, 13.008], [5.433, 1.809, 7.129], [8.686, 4.574, 6.377], [9.179, 0.755, 11.628], [3.41, 0.258, 13.939], [1.091, 4.216, 11.178], [1.196, 0.878, 8.383], [3.273, 3.825, 15.493], [10.424, 8.464, 5.96], [8.314, 2.788, 20.069], [10.465, 5.956, 15.031], [1.491, 2.553, 20.11], [10.07, 4.109, 19.51], [10.149, 1.351, 21.943], [2.986, 4.118, 19.597], [4.943, 2.728, 20.064], [5.63, 8.502, 16.007], [4.816, 1.486, 18.441], [8.359, 1.527, 18.341], [10.137, 8.948, 19.581], [6.743, 9.246, 19.592], [6.649, 5.13, 23.331], [1.289, 5.092, 19.497], [4.9, 9.082, 23.696], [6.643, 2.698, 18.091], [4.9, 7.714, 22.225], [0.227, 3.112, 15.274], [3.144, 3.88, 21.745], [6.648, 6.598, 21.937], [10.152, 3.879, 21.748], [10.148, 5.128, 23.334], [3.146, 1.35, 21.94], [6.105, 3.662, 15.973], [4.896, 3.833, 23.696], [1.401, 9.079, 23.697], [4.86, 7.929, 20.057], [10.148, 6.598, 21.941], [1.478, 8.246, 20.119], [1.401, 3.832, 23.708], [1.398, 1.021, 23.758], [8.398, 1.025, 23.757], [2.598, 6.418, 15.072], [8.395, 6.277, 23.755], [6.656, 3.877, 21.748], [4.9, 1.023, 23.75], [8.29, 5.324, 19.636], [4.899, 2.464, 22.224], [6.656, 9.127, 21.742], [2.12, 9.579, 16.829], [1.398, 7.713, 22.222], [1.397, 6.275, 23.755], [8.399, 7.716, 22.223], [6.414, 7.117, 14.706], [1.422, 1.142, 16.418], [7.256, 10.082, 14.612], [0.68, 10.202, 18.362], [6.318, 5.181, 17.784], [10.149, 10.376, 23.328], [3.311, 9.241, 19.7], [8.489, 10.378, 19.44], [4.985, 0.742, 13.779], [3.15, 6.599, 21.941], [6.651, 10.379, 23.327], [10.151, 9.128, 21.741], [10.21, 2.429, 18.305], [6.59, 4.131, 19.611], [8.362, 7.986, 20.177], [1.398, 2.466, 22.232], [8.401, 2.468, 22.23], [3.148, 10.375, 23.327], [8.404, 3.833, 23.706], [8.593, 1.17, 16.47], [9.763, 7.69, 18.053], [3.148, 5.128, 23.332], [6.652, 1.35, 21.937], [9.506, 4.93, 17.578], [4.9, 6.275, 23.758], [8.402, 9.082, 23.698], [4.891, 6.669, 18.35], [3.148, 9.127, 21.74], [7.873, 6.72, 16.136], [1.452, 1.578, 18.427], [10.142, 1.343, 15.606], [2.017, 2.589, 15.238], [7.59, 1.992, 10.948], [5.882, 10.327, 15.795], [8.335, 6.537, 17.923], [3.055, 0.32, 18.4], [0.216, 2.961, 11.781], [8.43, 0.406, 13.374], [6.686, 7.696, 18.293], [3.134, 2.76, 18.128], [3.465, 5.522, 17.465], [3.361, 8.277, 17.901], [10.035, 0.38, 14.116], [6.394, 10.462, 17.72], [9.627, 4.544, 15.745], [5.24, 1.693, 16.313], [2.431, 1.505, 13.843], [4.75, 5.285, 19.798], [5.056, 10.471, 19.856], [7.107, 1.64, 12.76], [5.137, 5.604, 15.432]]}, "structure_after_r2SCAN": {"cell_angstrom": [10.5, 10.5, 29.0], "elements": "O Si Si Si O O O Si O O O O O O O Si O O Si Si O O Si O O Si O O Si O Si O Si O Si O O O Si O O O O O Si Si O O O Si O O O O Si O O Si O O O O O Si O Si O Si Si Si O O O O O Hf O Hf O O Hf Hf Hf Hf Hf O O O Hf O O O O Hf O Hf O O O O O O O O O O O O O Hf O Hf Hf O Hf Hf O O O O Hf Hf O O O Hf O O Hf O Hf Hf Hf O O O Hf O O O O Hf O O Ga Ga Ga Ga Nb Nb O O Ga O O O O O O Ga O O O O O O", "tags": "1110101001101010110001001000111010000111111011110110101010000101001110101111211111112121212222212212122212221221222111112111222111222211221221211111111111111111111111", "positions_angstrom": [[0.956, 7.891, 13.12], [6.422, 9.746, 10.362], [1.728, 7.11, 11.944], [6.634, 8.382, 7.5], [5.548, 3.554, 13.918], [3.826, 2.789, 8.815], [6.67, 0.807, 10.151], [9.465, 2.589, 8.268], [0.504, 2.255, 7.804], [7.426, 8.994, 11.429], [1.063, 7.474, 10.516], [0.215, 10.23, 7.761], [4.906, 9.432, 10.874], [9.564, 5.928, 6.08], [5.156, 8.44, 13.335], [0.152, 10.073, 6.126], [7.771, 4.455, 15.376], [7.163, 3.834, 11.122], [8.408, 1.641, 5.831], [4.251, 2.934, 7.275], [5.741, 6.997, 7.502], [3.075, 9.989, 12.72], [5.97, 5.375, 7.423], [7.142, 5.053, 6.359], [6.526, 6.478, 10.952], [5.689, 0.572, 6.093], [8.088, 7.968, 6.956], [10.138, 7.206, 8.391], [10.35, 1.696, 10.968], [1.54, 5.489, 12.221], [6.251, 4.97, 10.448], [8.391, 1.663, 7.466], [3.914, 3.307, 10.382], [6.766, 9.087, 8.942], [2.854, 0.858, 6.138], [1.548, 0.157, 5.466], [4.211, 0.313, 5.423], [0.977, 0.964, 10.026], [10.31, 6.667, 9.898], [7.674, 7.134, 13.228], [2.364, 3.549, 10.648], [0.93, 8.8, 15.605], [4.633, 2.362, 11.55], [4.683, 4.481, 6.976], [1.001, 7.465, 14.691], [4.133, 8.847, 12.176], [3.391, 10.489, 15.387], [9.26, 2.356, 9.843], [3.076, 2.492, 6.214], [3.439, 5.805, 15.634], [0.202, 5.07, 10.033], [6.43, 4.784, 8.858], [9.037, 6.958, 10.841], [9.149, 4.119, 7.871], [7.695, 7.384, 11.64], [2.651, 0.53, 7.749], [3.27, 7.534, 11.808], [9.586, 7.378, 6.857], [9.504, 0.503, 5.432], [8.792, 3.213, 5.432], [6.974, 1.133, 5.242], [4.654, 4.721, 10.613], [6.045, 9.573, 6.587], [5.509, 2.303, 12.948], [5.433, 1.809, 7.129], [8.686, 4.574, 6.377], [9.182, 0.865, 11.698], [3.287, 0.605, 13.858], [1.082, 4.326, 11.191], [1.196, 0.878, 8.383], [3.157, 4.266, 15.295], [10.424, 8.464, 5.96], [8.136, 3.299, 19.922], [10.392, 6.389, 14.989], [1.283, 3.085, 19.972], [9.927, 4.6, 19.384], [9.969, 1.902, 21.817], [2.833, 4.642, 19.468], [4.762, 3.267, 19.926], [5.333, 8.843, 16.068], [4.62, 1.986, 18.313], [8.182, 2.042, 18.206], [9.96, 9.486, 19.461], [6.57, 9.752, 19.482], [6.469, 5.681, 23.206], [1.134, 5.608, 19.364], [4.72, 9.633, 23.57], [6.452, 3.196, 17.943], [4.721, 8.265, 22.1], [0.08, 3.562, 15.112], [2.965, 4.431, 21.62], [6.469, 7.149, 21.811], [9.972, 4.43, 21.623], [9.969, 5.68, 23.208], [2.967, 1.902, 21.814], [5.992, 4.058, 15.824], [4.716, 4.384, 23.57], [1.222, 9.63, 23.572], [4.689, 8.465, 19.92], [9.968, 7.15, 21.815], [1.298, 8.808, 20.008], [1.221, 4.383, 23.582], [1.218, 1.572, 23.632], [8.219, 1.576, 23.631], [2.529, 6.866, 14.867], [8.215, 6.828, 23.629], [6.476, 4.428, 21.622], [4.72, 1.574, 23.624], [8.135, 5.833, 19.546], [4.72, 3.015, 22.099], [6.476, 9.678, 21.617], [1.885, 10.033, 16.719], [1.218, 8.264, 22.097], [1.218, 6.826, 23.63], [8.22, 8.267, 22.098], [6.359, 7.591, 14.653], [1.274, 1.636, 16.294], [7.116, 10.127, 14.624], [0.45, 10.725, 18.202], [6.176, 5.698, 17.664], [9.969, 10.927, 23.203], [3.138, 9.76, 19.58], [8.314, 10.9, 19.307], [4.903, 0.992, 13.768], [2.971, 7.15, 21.815], [6.471, 10.93, 23.202], [9.971, 9.679, 21.616], [10.037, 2.923, 18.14], [6.408, 4.662, 19.462], [8.204, 8.508, 20.05], [1.218, 3.017, 22.106], [8.221, 3.019, 22.104], [2.968, 10.926, 23.202], [8.224, 4.384, 23.581], [8.338, 1.734, 16.296], [9.667, 8.185, 17.964], [2.968, 5.679, 23.206], [6.473, 1.901, 21.812], [9.356, 5.413, 17.485], [4.721, 6.827, 23.632], [8.222, 9.633, 23.573], [4.728, 7.212, 18.173], [2.968, 9.678, 21.615], [7.788, 7.264, 16.083], [1.287, 2.087, 18.285], [9.964, 1.838, 15.541], [1.886, 3.025, 15.081], [7.614, 2.079, 10.954], [5.691, 10.635, 15.751], [8.214, 7.051, 17.871], [2.852, 0.822, 18.289], [0.253, 3.037, 11.789], [8.338, 0.519, 13.44], [6.552, 8.172, 18.235], [2.953, 3.27, 18.002], [3.378, 6.016, 17.242], [3.119, 8.768, 17.807], [9.912, 0.631, 14.234], [6.244, 10.881, 17.624], [9.497, 5.006, 15.654], [5.07, 2.051, 16.214], [2.366, 1.893, 13.732], [4.563, 5.831, 19.639], [4.878, 11.004, 19.725], [7.053, 1.737, 12.748], [5.071, 5.999, 15.222]]}, "run_times": ["melt and quench of 2 cells with the learned potential PET-MAD, 64 runs (166 atoms): 2,062 to 4,913 s each on 4 vCPUs (AMD EPYC, Intel Xeon).", "r²SCAN relaxation, 128 runs (166 atoms): 105 to 1,262 s each on 16 vCPUs (AMD EPYC, Intel Xeon).", "HSE06 single point, 4 runs (166 atoms): 441 to 734 s each on 16 vCPUs (AMD EPYC)."]}